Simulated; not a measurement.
{"formula": "Mg4Pd2InAl", "space_group": "P-6m2", "property": "optical response and colour of a metal", "method": {"name": "r²SCAN", "program": "dft", "known_error": "In our tests on 21 metals, its reflectance near 633 nm missed the measured one by 4 percentage points in the median, but by 19 to 28 in copper, TiN and AuAl₂, and in an earlier test by 38 in VN."}, "notes": ["The spectrum is that of independent particles, without local fields or spin–orbit coupling. The free electrons' damping isn't calculated, but taken as 0.1 eV. The transitions between bands are smeared by 0.1 eV, and their lifetimes, which would smooth peaks and dips, are left out.", "A reflectance is a flat surface's at normal incidence, and the colour is that of its mirror reflection in daylight. They and ε are means over polarisations. The film is free-standing and has that mean ε, and the sunlight is AM1.5G. The sphere is far smaller than the wavelength, and a value for a range is a mean over photon energy. The dip is the lowest clear local minimum from 390 to 750 nm, and its place is only rough.", "The lowest plasmon is taken as the first energy at which ε₁ rises through zero with an ε₂ under 2, or under 5 if that zero is sharp. The strongest peak of energy loss can lie far higher. Over 8 eV ε₁ often grazes zero, so the plasmon can be many eV wide, and another zero could have counted. Its energy hasn't been tested against measurement."], "values": {"unscreened_plasma_energy_of_free_electrons_eV": 6.14, "least_unscreened_plasma_energy_over_polarisations_eV": 4.44, "polarisation_of_plasmon_and_onset": "across c", "lowest_plasmon_eV": 13.33, "interband_onset_eV": null, "reflectance_percent": {"450 nm": 50, "550 nm": 59, "633 nm": 63, "650 nm": 63}, "permittivity_at_633_nm": {"ε1": -7.5, "ε2": 22}, "dip_in_reflectance": {"wavelength_nm": 460, "reflectance_percent": 50}, "interband_ε2": {"0.5 eV": 40, "0.75 eV": 17, "1 eV": 10, "1.25 eV": 9.7, "1.5 eV": 15, "2 eV": 20, "3 eV": 16, "5 eV": 3.8}, "plasmonic_quality_−ε1/ε2_at_633_nm": 0.35, "colour_CIELAB": {"L*": 81, "a*": 3, "b*": 7, "C*": 7}, "sunlight_absorbed_by_an_opaque_piece_percent": 35, "daylight_through_a_10_nm_film_percent": 28, "width_of_hyperbolic_range_eV": 0.25, "absorption_of_a_small_sphere_in_water_um2_per_um3": {"400 to 700 nm": 18, "700 to 1350 nm": 5.4}, "mean_interband_ε2_from_800_to_2500_nm": 16}, "structure": {"cell": {"a": 4.528, "c": 8.536}, "sites": [["Mg", "2g", 0, 0, 0.3326], ["Mg", "2h", "1/3", "2/3", 0.1732], ["Pd", "1a", 0, 0, 0], ["Pd", "1d", "1/3", "2/3", 0.5], ["In", "1e", "2/3", "1/3", 0], ["Al", "1f", "2/3", "1/3", 0.5]], "relaxed_in": "r²SCAN", "starting_structure": "a calculated one from the Open Quantum Materials Database"}, "ground_state": {"method": "r²SCAN", "program": "dft", "energy_above_hull_meV_per_atom": 54, "magnetic_order": "none"}, "notes_on_the_results": {"notes": ["The free electrons' plasma energy is 6.14 eV (6.8 across c and 4.4 along c). The plasmon is given for light polarised across c, where the crystal conducts best. With the transitions between bands, the lowest plasmon lies at 13.33 eV, where that polarisation's ε₁ rises through zero and ε₂, with the free electrons' part, is 0.54.", "Up to 8 eV, the mean ε₂ of the transitions between bands has local peaks of 23 at 1.8 eV and 16 at 3.0 eV. For light polarised across c, the ε₂ of the transitions between bands is already over 1 at 0.3 eV, the lowest energy that is looked at, so no onset is given. A clear window, in which it stays under 1 just above the plasmon, is looked for only where the plasmon lies under 5 eV.", "At 633 nm, depending on the polarisation, it reflects 62% across c and 66% along c, a contrast of 4 points.", "The absorption of a small sphere of it in water has no strong, clear peak between 0.5 and 5 eV, but rises to 139 μm² per μm³ by 5 eV. The sphere's plasmon needs ε₁ near −3.5 and a small ε₂.", "From 1.21 eV to 1.46 eV the crystal is hyperbolic: ε₁ is negative for one polarisation and positive for another, and in both larger in size than ε₂. The loss matters least at 1.36 eV, where ε is −17 + 11i across c and 17 + 14i along c. Its lower end is set by the positive ε₁, and just beyond it ε is 11 + 11i along c. Its upper end is set by the negative ε₁, and just beyond it ε is −12 + 12i across c."]}, "run_times": {"this_property": ["r²SCAN single point with independent-particle optics (8 atoms, 500 k-points, 103 bands, k·p interpolation between the k-points): 2.0 min on 4 vCPUs (Intel Xeon)."]}}